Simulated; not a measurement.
{"formula": "NiIr5", "space_group": "Pmmn", "property": "altermagnetism and spin splitting", "method": {"name": "r²SCAN", "program": "dft", "known_error": "Its classing of a given order agreed with a second analysis for all 137 antiferromagnets in our tests, so it is as sure as the calculated order and structure."}, "notes": ["The values leave out spin–orbit coupling."], "caution": "The crystal's structure or ground state is in some doubt; see the notes after the results.", "values": {"is_altermagnet": false, "largest_spin_moment_within_a_sphere_μB": 0.3}, "structure": {"origin_choice": 2, "cell": {"a": 3.79, "b": 8.051, "c": 5.383}, "sites": [["Ni", "2a", 0.25, 0.25, 0.1274], ["Ir", "2a", 0.25, 0.25, 0.622], ["Ir", "4e", 0.25, 0.5814, 0.6261], ["Ir", "4e", 0.25, 0.5849, 0.1213]], "relaxed_in": "r²SCAN", "starting_structure": "a calculated one from the Alexandria database"}, "ground_state": {"method": "r²SCAN", "program": "dft", "energy_above_hull_meV_per_atom": 38, "magnetic_order": "antiferromagnetic", "kind_of_order_is_decided_in_this_method": false}, "notes_on_the_results": {"notes": ["In the calculated order, spins are parallel out to 4.66 Å, and opposed in all of the Ni–Ni pairs at 5.38 Å and in all at 5.99 Å. The real crystal's pattern can be another.", "It isn't an altermagnet, since a translation takes one spin's atoms to the other's, which makes the two spins' bands the same at every k-point. None of the orders that were searched is one.", "The remaining notes are on the crystal's structure and ground state.", "The magnetic order is undecided, since the lowest states are too close to rank with confidence. DFT often gives a metal weak moments that the real one lacks, so this one's may not be real."]}}